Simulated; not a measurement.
{"series": "added HX (1.6 per nm², or 2/5 for each (1×1) cell of the unreconstructed face), on a rearranged form of hydroxylated α-Al₂O₃(1-102), with terminal OH and bridging OH", "what_changes": "the halogen X", "about": "These values are gathered from the members' own records, and the series may have further members that aren't given here. A pair of members is compared in the methods that have both. The methods disagree on it if two put it in opposite orders, each by more than any stated margin, and it's otherwise too close to tell if one is within that margin. Signs are counted likewise. A percentage is null where the mean size is within the margin. Agreement between methods doesn't show that they're right.", "quantities": [{"quantity": "the mean energy of HX(g) → HX(surface, split or whole), in eV", "methods_and_checks": ["r²SCAN+rVV10, on the lowest structures that a search on learned potentials and DFT's relaxations found. A mean or a change counts from the starting surface. RPBE, rev-vdW-DF2 and HSE06 are single points on the r²SCAN+rVV10 structures and lattice, and of those only rev-vdW-DF2 has dispersion. The cell keeps the untreated lattice, so a modified layer can be strained. Energies have no zero-point, thermal or spin–orbit terms, and none is a barrier. These values haven't been checked against measurements. The starting surface is a rearranged form, which a search with nothing added found below the surface as it was first made."], "members": [{"member": "F", "note": "The added atoms lie on the surface, and break none of its back bonds. Still whole: 0 of the 2 HF.", "r²SCAN+rVV10": -2.43, "RPBE": -1.81, "rev-vdW-DF2": -2.19, "HSE06": -2.16}, {"member": "Cl", "note": "The added atoms lie on the surface, and break none of its back bonds. Still whole: 0 of the 2 HCl.", "r²SCAN+rVV10": -2.18, "RPBE": -1.45, "rev-vdW-DF2": -1.95, "HSE06": -1.89}], "agreement": {"margin": 0.03, "all methods": {"on_each_member's_sign": {"agree": 2, "disagree": 0}, "on_each_pair's_order": {"agree": 1, "disagree": 0}}, "RPBE against r²SCAN+rVV10": {"on_each_member's_sign": {"agree": 2, "disagree": 0}, "on_each_pair's_order": {"agree": 1, "disagree": 0}, "mean_difference": 0.675, "mean_absolute_difference_as_percent_of_the_mean_size": 29.3, "mean_absolute_difference_in_changes_between_members_as_percent_of_their_mean_size": 44.0}, "rev-vdW-DF2 against r²SCAN+rVV10": {"on_each_member's_sign": {"agree": 2, "disagree": 0}, "on_each_pair's_order": {"agree": 1, "disagree": 0}, "mean_difference": 0.235, "mean_absolute_difference_as_percent_of_the_mean_size": 10.2, "mean_absolute_difference_in_changes_between_members_as_percent_of_their_mean_size": 4.0}, "HSE06 against r²SCAN+rVV10": {"on_each_member's_sign": {"agree": 2, "disagree": 0}, "on_each_pair's_order": {"agree": 1, "disagree": 0}, "mean_difference": 0.28, "mean_absolute_difference_as_percent_of_the_mean_size": 12.1, "mean_absolute_difference_in_changes_between_members_as_percent_of_their_mean_size": 8.0}}}, {"quantity": "the rise of the vacuum level over the slab's inside, in eV", "methods_and_checks": ["r²SCAN+rVV10, on the lowest structures that a search on learned potentials and DFT's relaxations found. A mean or a change counts from the starting surface. RPBE, rev-vdW-DF2 and HSE06 are single points on the r²SCAN+rVV10 structures and lattice, and of those only rev-vdW-DF2 has dispersion. The cell keeps the untreated lattice, so a modified layer can be strained. Energies have no zero-point, thermal or spin–orbit terms, and none is a barrier. These values haven't been checked against measurements. The starting surface is a rearranged form, which a search with nothing added found below the surface as it was first made."], "members": [{"member": "F", "r²SCAN+rVV10": 0.03, "RPBE": 0.04, "rev-vdW-DF2": 0.01, "HSE06": 0.05}, {"member": "Cl", "r²SCAN+rVV10": 0.34, "RPBE": 0.35, "rev-vdW-DF2": 0.3, "HSE06": 0.37}], "agreement": {"margin": 0.03, "all methods": {"on_each_member's_sign": {"agree": 1, "disagree": 0, "too_close_to_tell": 1}, "on_each_pair's_order": {"agree": 1, "disagree": 0}}, "RPBE against r²SCAN+rVV10": {"on_each_member's_sign": {"agree": 1, "disagree": 0, "too_close_to_tell": 1}, "on_each_pair's_order": {"agree": 1, "disagree": 0}, "mean_difference": 0.01, "mean_absolute_difference_as_percent_of_the_mean_size": 5.4, "mean_absolute_difference_in_changes_between_members_as_percent_of_their_mean_size": 0.0}, "rev-vdW-DF2 against r²SCAN+rVV10": {"on_each_member's_sign": {"agree": 1, "disagree": 0, "too_close_to_tell": 1}, "on_each_pair's_order": {"agree": 1, "disagree": 0}, "mean_difference": -0.03, "mean_absolute_difference_as_percent_of_the_mean_size": 16.2, "mean_absolute_difference_in_changes_between_members_as_percent_of_their_mean_size": 6.5}, "HSE06 against r²SCAN+rVV10": {"on_each_member's_sign": {"agree": 1, "disagree": 0, "too_close_to_tell": 1}, "on_each_pair's_order": {"agree": 1, "disagree": 0}, "mean_difference": 0.025, "mean_absolute_difference_as_percent_of_the_mean_size": 13.5, "mean_absolute_difference_in_changes_between_members_as_percent_of_their_mean_size": 3.2}}}, {"quantity": "the energy to take off H₂O(g), in eV", "methods_and_checks": ["r²SCAN+rVV10. Each value is one local removal from the lowest structure that a search found, with ligands from within 5 Å. What stays behind was only relaxed, so a value is an upper bound, and can jump by several eV between members with the atom that was within reach and how well its hole heals. All the methods share those structures, so their agreement doesn't make such a jump a trend in etching. None has been checked against a measurement. RPBE, rev-vdW-DF2 and HSE06 are single points on the r²SCAN+rVV10 structures and lattice, and of those only rev-vdW-DF2 has dispersion. The cell keeps the untreated lattice, so a modified layer can be strained. Energies have no zero-point, thermal or spin–orbit terms, and none is a barrier."], "members": [{"member": "F", "note": "Bonds cut: 1 O–H and 1 Al–O. It had 1 of its 2 ligands, and took 1 from other atoms.", "r²SCAN+rVV10": 1.86, "RPBE": 1.2, "rev-vdW-DF2": 1.71, "HSE06": 1.56}, {"member": "Cl", "note": "Bonds cut: 1 Al–O. It had 2 of its 2 ligands already.", "r²SCAN+rVV10": 1.94, "RPBE": 1.07, "rev-vdW-DF2": 1.71, "HSE06": 1.61}], "agreement": {"margin": 0.03, "all methods": {"on_each_member's_sign": {"agree": 2, "disagree": 0}, "on_each_pair's_order": {"agree": 0, "disagree": 1}}, "RPBE against r²SCAN+rVV10": {"on_each_member's_sign": {"agree": 2, "disagree": 0}, "on_each_pair's_order": {"agree": 0, "disagree": 1}, "mean_difference": -0.765, "mean_absolute_difference_as_percent_of_the_mean_size": 40.3, "mean_absolute_difference_in_changes_between_members_as_percent_of_their_mean_size": 262.5}, "rev-vdW-DF2 against r²SCAN+rVV10": {"on_each_member's_sign": {"agree": 2, "disagree": 0}, "on_each_pair's_order": {"agree": 0, "disagree": 0, "too_close_to_tell": 1}, "mean_difference": -0.19, "mean_absolute_difference_as_percent_of_the_mean_size": 10.0, "mean_absolute_difference_in_changes_between_members_as_percent_of_their_mean_size": 100.0}, "HSE06 against r²SCAN+rVV10": {"on_each_member's_sign": {"agree": 2, "disagree": 0}, "on_each_pair's_order": {"agree": 1, "disagree": 0}, "mean_difference": -0.315, "mean_absolute_difference_as_percent_of_the_mean_size": 16.6, "mean_absolute_difference_in_changes_between_members_as_percent_of_their_mean_size": 37.5}}}]}